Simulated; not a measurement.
{"fragment": "TiBr4", "formula": "TiBr4", "face": "C54-TiSi₂(111)", "about": "Part of a network of reactions for the thermal atomic layer deposition of TiSi2 on itself. The slab was cut from the crystal at rev-vdW-DF2's lattice (a = 4.805, b = 8.267, c = 8.541 Å), and is 6.9 Å thick, with its lowest 42% of atoms held and Si outermost. In rev-vdW-DF2 it had the lowest surface energy of 26 endings of 9 low-index faces that aren't polar, each in its smallest cell, at chemical potentials midway between those of the film's equilibria with its two neighbouring solids. In rev-vdW-DF2's tests of this slab with Cl, CO and an adatom, a finer k-mesh than the energies' moved an energy of adsorption by up to 0.01 eV (1.1%), a wider cell (where the site was the same) by 0.006 eV (0.5%), and more held layers by 0.04 eV (3.5%), where the percentages are of those energies' mean size. The film is taken to be this form of the crystal, though it may grow in another, or be amorphous.", "method": "Plane-wave PAW DFT. rev-vdW-DF2 made the structures and vibrations, from starts that learned potentials proposed, and r²SCAN+rVV10, optB88-vdW and RPBE are single points on those structures. optB88-vdW is close kin to rev-vdW-DF2, so their agreement shows little, and RPBE has no dispersion, so it binds large fragments too weakly. A star marks what is adsorbed. Each fragment is alone in its cell on a clean face, where a film that grows is crowded and rough. Energies are electronic, with no zero-point energy unless they say so. The slab is Ti24Si48, with its lowest 30 atoms held, in a cell of 1.36 nm² by 22.5 Å, with a dipole correction. Its k-mesh is 2×2 shifted for structures and 3×3 for energies, which are extrapolated from a Gaussian smearing of 0.2 eV. Each energy had a search for lower electronic states. rev-vdW-DF2's also tested for a magnet, and the other methods have spin only where it found one. Free molecules and solids were relaxed in rev-vdW-DF2 too, in cells and meshes of their own, and each method has one cutoff for them and the slab. Atoms count as bonded within 1.22 times the sum of their covalent radii plus 0.1 Å, and hollows of different stacking aren't told apart. Wavenumbers are with the slab held still, so by the reduced mass the stretch of a bond to one of its atoms is too low, by up to about half where that atom is much the lighter.", "search": "The learned potential PET-MAD relaxed 112 starts, which were made by bringing the free molecule down onto the face, and as that could put its centre on the slab, 72 more that were docked. It then tried 96 changes to the lowest. Another learned potential relaxed 144 more starts. DFT relaxed 5 of the proposed structures.", "known_errors": ["Against 9 binding energies of H, O and small molecules on Ru, Rh and Ir, derived from measurements, the mean absolute error was 0.33 eV (29% of the mean size) in rev-vdW-DF2, 0.49 (43%) in r²SCAN+rVV10, 0.33 (29%) in optB88-vdW and 0.29 (25%) in RPBE. In rev-vdW-DF2, all of them were too strong. RPBE's error is mostly that of NH₃ and two alkanes, which it binds too weakly or not at all. In rev-vdW-DF2, 7 differences between them of over 0.2 eV (0.61 on average) were 25% off, and 100% had the right sign. So rev-vdW-DF2 missed our pass mark (0.2 eV and 25%, with differences under 50% off and 85% right in sign). Trends between faces are barely tested. No measured case had a halogen, a precursor or a large ligand, or was on Mo or a compound.", "In all 26 whole reactions that were checked against tabulated enthalpies (of metal halides, carbonyls and RuO₄), all four methods put the way from the gaseous precursor to the film too far uphill, by a mean 1.6 to 1.9 eV a molecule (47% to 57% of the mean size). Their spread doesn't show this error, and how it's shared among the steps is unknown.", "A random 75 early fragments were searched again, about three times as hard and from another seed. In rev-vdW-DF2 that found a state over 0.1 eV lower (3% of a mean formation energy) in 6 of them, by at most 0.8 eV. The larger ones among them had had about 50 to 65 starts on PET-MAD, where later ones have 112."], "adsorption_energy_eV": {"reaction": "TiBr4(g) → TiBr4*", "rev-vdW-DF2": -0.99, "r²SCAN+rVV10": -0.97, "optB88-vdW": -0.98, "RPBE": 0.54, "range": "1.53 eV, 176% of their mean size (0.02 eV without RPBE)", "signs": "differ, but only by RPBE's"}, "formation_energy_eV": {"reaction": "Ti(solid) + 4 HBr(g) → TiBr4* + 2 H2(g)", "rev-vdW-DF2": -5.88, "r²SCAN+rVV10": -6.14, "optB88-vdW": -6.14, "RPBE": -4.22, "range": "1.92 eV, 34% of their mean size (0.26 eV without RPBE)", "signs": "agree"}, "desorption": {"about": "Whole, by detailed balance with an ideal gas, assuming that every collision sticks with no barrier, on 15 sites a nm². It may react sooner. The adsorbate's atoms vibrate harmonically on a rigid slab, with imaginary modes and those under 50 cm⁻¹ raised to that, which understates the entropy of what is loosely bound.", "°C": [200, 300, 400], "rev-vdW-DF2_zero_point_change_on_adsorbing_eV": 0.0, "free_energy_of_adsorption_at_10_Pa_eV": {"rev-vdW-DF2": [0.32, 0.58, 0.84], "r²SCAN+rVV10": [0.34, 0.6, 0.86], "optB88-vdW": [0.33, 0.59, 0.85]}, "log10_rate_constant_per_s": {"rev-vdW-DF2": [7.1, 8.7, 9.8], "r²SCAN+rVV10": [7.2, 8.9, 10.0], "optB88-vdW": [7.2, 8.8, 9.9], "range": [0.1, 0.2, 0.2]}, "unbound_at_this_structure_or_too_weakly_bound_for_a_rate_in": ["RPBE"]}, "in_rev-vdW-DF2": {"bonded": "Ti to 2 Si and 1 Ti; Br to 1 Ti (×2)", "bonds_to_the_slab_Å": {"Ti1–Si(s)": [2.52, 2.94], "Ti1–Ti(s)": [3.33], "Br2–Ti(s)": [2.75], "Br3–Ti(s)": [2.74]}, "own_bonds_Å": {"Ti1–Br2": 2.61, "Ti1–Br3": 2.61, "Ti1–Br4": 2.42, "Ti1–Br5": 2.44}, "bader_charge_e": -0.55, "bader_charges_e": {"Ti1": 1.56, "Br2": -0.55, "Br3": -0.55, "Br4": -0.49, "Br5": -0.53}, "work_function_eV": {"clean": 4.68, "with_it": 5.2}, "d_band_centre_of_the_bonded_atoms_when_clean_eV": 1.13, "largest_move_of_a_slab_atom_Å": 0.22, "wavenumbers_cm-1": "25 28 31 33 53 82 88 103 109 123 132 150 204 268 298", "poses_and_their_eV_above_it_on_the_structures_mesh": [["Ti to 2 Si and 1 Ti; Br to 1 Ti (×2)", 0.0], ["Ti to 4 Si and 2 Ti; Br to 1 Si (×2); Br to 1 Si and 1 Ti; Br to 1 Ti", 0.07], ["Ti to 4 Si and 2 Ti; Br to 1 Ti; Br to 1 Si and 1 Ti; Br to 1 Si (×2)", 0.07]], "structure_Å": "Ti1 0.00 0.00 1.62; Br2 -1.61 2.03 1.91; Br3 1.52 -2.11 1.84; Br4 1.55 1.19 3.05; Br5 -1.84 -1.37 2.44; Ti(s) 1.21 -1.86 -0.86; Si(s) 0.11 0.46 -0.85; Si(s) 2.42 0.44 0.01; Ti(s) -1.89 1.96 -0.83"}, "doubts": ["Some of these results are doubtful; see the notes after them."], "notes_on_the_results": {"doubts": ["In DFT 1 of its 5 starts didn't stay whole, and the lowest of those became TiBr3* + Br*, so this minimum may be a high and short-lived one, whose energy is no guide to how strongly the face binds it."]}, "run_times": ["a search for a fragment's poses with the learned potential PET-MAD (77 atoms): 675 s on 16 vCPUs (AMD EPYC).", "relaxations with a learned potential, and not DFT (77 atoms): 17 s on one shared H100.", "rev-vdW-DF2 relaxation of a slab, 6 runs (72 to 77 atoms): 25 to 234 s each on 16 vCPUs (AMD EPYC).", "rev-vdW-DF2 single point on a slab, with a search for lower electronic states, 4 runs (72 to 77 atoms): 15 to 340 s each on 16 vCPUs (AMD EPYC).", "r²SCAN+rVV10 single point on a slab, with a search for lower electronic states, 2 runs (72 to 77 atoms): 68 to 139 s each on 16 vCPUs (AMD EPYC).", "optB88-vdW single point on a slab, with a search for lower electronic states, 2 runs (72 to 77 atoms): 23 to 38 s each on 16 vCPUs (AMD EPYC).", "RPBE single point on a slab, with a search for lower electronic states, 2 runs (72 to 77 atoms): 31 to 41 s each on 16 vCPUs (AMD EPYC).", "rev-vdW-DF2 force constants of an adsorbate by finite differences in the DFT code (77 atoms): 393 s on 16 vCPUs (AMD EPYC)."]}